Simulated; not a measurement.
{"formula": "Nb2WMo6", "space_group": "C2/m", "property": "electric field gradients and quadrupole couplings", "method": {"name": "r²SCAN", "program": "dft", "known_error": "In our tests on 74 crystals, 83 quadrupole couplings of various elements lay typically 10% from the measured ones, and within 25% four times in five, though small ones can be far off."}, "notes": ["The gradients are for atoms at rest. Vzz is the tensor's principal value of largest size. A coupling is the size of eQVzz/h, for the isotope's tabulated quadrupole moment Q (Stone, IAEA, INDC(NDS)-0833, 2021). A site's number counts its element's sites in the structure's order.", "Spin–orbit coupling is left out, which can move the gradients at and beside W. In our tests it moved some heavy elements' by next to nothing, and Bi's in Bi₂Se₃ by over half.", "We haven't compared a gradient at W with measurement, so the known error doesn't cover it."], "caution": "Some of these results are doubtful; see the notes after them.", "values": {"sites": {"Nb": {"Vzz_1e21_V_per_m2": 1.41, "asymmetry": 0.97, "Vzz_axis": "along a", "isotope": "93Nb", "quadrupole_coupling_size_MHz": 10.9, "highest_NQR_line_MHz": 1.67}, "W": {"Vzz_1e21_V_per_m2": -5.43, "asymmetry": 0.7}, "Mo1": {"Vzz_1e21_V_per_m2": 1.03, "asymmetry": 0.9, "isotope": "95Mo", "quadrupole_coupling_size_MHz": 0.548, "highest_NQR_line_MHz": 0.147}, "Mo2": {"Vzz_1e21_V_per_m2": -0.74, "asymmetry": 0.02, "isotope": "95Mo", "quadrupole_coupling_size_MHz": 0.393, "highest_NQR_line_MHz": 0.118}, "Mo3": {"Vzz_1e21_V_per_m2": 0.63, "asymmetry": 0.03, "isotope": "95Mo", "quadrupole_coupling_size_MHz": 0.335, "highest_NQR_line_MHz": 0.1}}}, "structure": {"cell": {"a": 13.137, "b": 4.493, "c": 5.278, "beta": 111.36}, "sites": [["Nb", "4i", 0.1127, 0, 0.5587], ["W", "2a", 0, 0, 0], ["Mo", "4i", 0.2223, 0, 0.1153], ["Mo", "4i", 0.3338, 0, 0.6702], ["Mo", "4i", 0.4451, 0, 0.2209]], "relaxed_in": "r²SCAN", "starting_structure": "a calculated one from the Alexandria database"}, "ground_state": {"method": "r²SCAN", "program": "dft", "energy_above_hull_meV_per_atom": 19, "magnetic_order": "none"}, "notes_on_the_results": {"notes": ["By Löwdin's projections, Nb's d orbitals hold 4.31 electrons, and dxy + dx²−y² − (dxz + dyz)/2 − dz² is −0.02, with z along the axis of Vzz. These counts move charge from anions to cations, so they compare only between sites with like neighbours, and to about 0.03 electron. A positive imbalance makes Vzz more positive, but uneven p orbitals, which aren't counted, often outweigh it.", "At W, Mo1, Mo2 and Mo3, a coarser mesh of k-points may change the gradient by up to a quarter, or by 0.04 × 10²¹ V/m² where it is small.", "Where the asymmetry is near 1, Vzz's sign and axis say little."]}, "run_times": {"this_property": ["r²SCAN single point with electric field gradients, 2 runs (9 atoms): 16 s (1,296 k-points) and 31 s (2,880 k-points) on 16 vCPUs (AMD EPYC).", "r²SCAN single point (9 atoms, 588 k-points): 13 s on 16 vCPUs (AMD EPYC).", "Together these used 16 vCPU-minutes."]}}